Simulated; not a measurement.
{"formula": "BaGeS2", "space_group": "P2_1/c", "property": "electric field gradients and quadrupole couplings", "method": {"name": "r²SCAN+rVV10", "program": "dft", "known_error": "In our tests on 74 crystals, 83 quadrupole couplings of various elements lay typically 10% from the measured ones, and within 25% four times in five, though small ones can be far off."}, "notes": ["The gradients are for atoms at rest. Vzz is the tensor's principal value of largest size. A coupling is the size of eQVzz/h, for the isotope's tabulated quadrupole moment Q (Stone, IAEA, INDC(NDS)-0833, 2021). A site's number counts its element's sites in the structure's order.", "The remaining notes are on the crystal's structure and ground state.", "The gap in r²SCAN+rVV10 is typically 20 to 30% too narrow, by our tests."], "caution": "Some of these results are doubtful; see the notes after them.", "values": {"sites": {"Ba": {"Vzz_1e21_V_per_m2": 8.77, "asymmetry": 0.31, "isotope": "137Ba", "quadrupole_coupling_size_MHz": 50.1, "highest_NQR_line_MHz": 25.4}, "Ge": {"Vzz_1e21_V_per_m2": -12.7, "asymmetry": 0.42, "isotope": "73Ge", "quadrupole_coupling_size_MHz": 60.0, "highest_NQR_line_MHz": 9.85}, "S1": {"Vzz_1e21_V_per_m2": 10.3, "asymmetry": 0.07, "Vzz_axis": "towards a neighbouring Ge", "isotope": "33S", "quadrupole_coupling_size_MHz": 17.3, "highest_NQR_line_MHz": 8.66}, "S2": {"Vzz_1e21_V_per_m2": 10.5, "asymmetry": 0.98, "isotope": "33S", "quadrupole_coupling_size_MHz": 17.6, "highest_NQR_line_MHz": 10.1}}}, "structure": {"cell": {"a": 5.904, "b": 11.855, "c": 6.196, "beta": 98.94}, "sites": [["Ba", "4e", 0.0835, 0.1156, 0.2594], ["Ge", "4e", 0.4335, 0.6381, 0.6931], ["S", "4e", 0.172, 0.124, 0.7716], ["S", "4e", 0.3894, 0.6706, 0.0699]], "relaxed_in": "r²SCAN+rVV10", "starting_structure": "a calculated one from the Open Quantum Materials Database"}, "ground_state": {"method": "r²SCAN+rVV10", "program": "dft", "energy_above_hull_meV_per_atom": 101, "magnetic_order": "none"}, "notes_on_the_results": {"notes": ["By Löwdin's projections, S1's p orbital along the axis of Vzz holds 1.37 electrons, and the two across it 1.66 each on average; S2's p orbital along the axis of Vzz holds 1.33 electrons, and the two across it 1.64 each on average. These counts move charge from anions to cations, so they compare only between sites with like neighbours, and to about 0.03 electron. In our tests such counts followed large changes of a gradient, but not always those of about 10%.", "Where the asymmetry is near 1, Vzz's sign and axis say little."]}, "run_times": {"this_property": ["r²SCAN+rVV10 single point with electric field gradients (16 atoms, 84 k-points): 9 s on 16 vCPUs (AMD EPYC).", "r²SCAN+rVV10 single point (16 atoms, 84 k-points): 17 s on 16 vCPUs (AMD EPYC).", "Together these used 6.9 vCPU-minutes."]}}